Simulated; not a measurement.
{"formula": "Co7Ir", "space_group": "Fm-3m", "property": "optical response and colour of a metal", "method": {"name": "r²SCAN", "program": "dft", "known_error": "In our tests on 21 metals, its reflectance near 633 nm missed the measured one by 4 percentage points in the median, but by 19 to 28 in copper, TiN and AuAl₂, and in an earlier test by 38 in VN."}, "notes": ["The spectrum is that of independent particles, without local fields or spin–orbit coupling. The free electrons' damping isn't calculated, but taken as 0.1 eV. The transitions between bands are smeared by 0.1 eV, and their lifetimes, which would smooth peaks and dips, are left out.", "A reflectance is a flat surface's at normal incidence, and the colour is that of its mirror reflection in daylight. They and ε are means over polarisations. The film is free-standing and has that mean ε, and the sunlight is AM1.5G. The sphere is far smaller than the wavelength, and a value for a range is a mean over photon energy. The dip is the lowest clear local minimum from 390 to 750 nm, and its place is only rough.", "These are the figures of the magnetic order that is given, and can change much with that order. The plasma energy and colour can be far off if the moments are false.", "The lowest plasmon is taken as the first energy at which ε₁ rises through zero with an ε₂ under 2, or under 5 if that zero is sharp.", "The remaining notes are on the crystal's structure and ground state.", "The magnetic orders were compared without spin–orbit coupling, which is strong on Ir, and can change which is lowest.", "r²SCAN can give a metal moments that are too large, or that the real one lacks, and can choose the wrong order."], "values": {"unscreened_plasma_energy_of_free_electrons_eV": 6.1, "lowest_plasmon_eV": null, "interband_onset_eV": null, "reflectance_percent": {"450 nm": 60, "550 nm": 64, "633 nm": 65, "650 nm": 66}, "permittivity_at_633_nm": {"ε1": -9.5, "ε2": 24}, "dip_in_reflectance": {"wavelength_nm": 400, "reflectance_percent": 57}, "interband_ε2": {"0.5 eV": 60, "0.75 eV": 46, "1 eV": 48, "1.25 eV": 36, "1.5 eV": 31, "2 eV": 23, "3 eV": 16, "5 eV": 5.3}, "plasmonic_quality_−ε1/ε2_at_633_nm": 0.39, "colour_CIELAB": {"L*": 84, "a*": -2, "b*": 3, "C*": 3}, "sunlight_absorbed_by_an_opaque_piece_percent": 31, "daylight_through_a_10_nm_film_percent": 17, "absorption_of_a_small_sphere_in_water_um2_per_um3": {"400 to 700 nm": 13, "700 to 1350 nm": 3.6}, "mean_interband_ε2_from_800_to_2500_nm": 43}, "structure": {"cell": {"a": 7.168}, "sites": [["Co", "4a", 0, 0, 0], ["Co", "24d", 0, 0.25, 0.25], ["Ir", "4b", 0.5, 0.5, 0.5]], "relaxed_in": "r²SCAN", "starting_structure": "a calculated one from the Alexandria database"}, "ground_state": {"method": "r²SCAN", "program": "dft", "energy_above_hull_meV_per_atom": null, "magnetic_order": "ferromagnetic"}, "notes_on_the_results": {"notes": ["The DFT code found the electrons' ground state again for the spectrum, with its own PAW datasets, at the structure that an earlier build had relaxed. The spectrum's ε₁ includes, at each photon energy, the part from the empty bands above those that are summed, and from the atoms' cores where their datasets allow that.", "The mean ε₁ first rises through zero at 11.13 eV, but with an ε₂ of 2.0 that is too damped to count as a plasmon. With such a loss a zero counts only if its width is under a fifth of its energy, and this one's width is 4.03 eV. The mean ε has no plasmon up to 24 eV.", "The mean ε₂ of the transitions between bands is already over 1 at 0.3 eV, the lowest energy that is looked at, so no onset is given.", "The absorption of a small sphere of it in water has no strong, clear peak between 0.5 and 5 eV, but rises to 100 μm² per μm³ by 5 eV. The sphere's plasmon needs ε₁ near −3.5 and a small ε₂."]}, "run_times": {"this_property": ["r²SCAN single point with independent-particle optics (8 atoms, 1,024 k-points, 71 empty bands, k·p interpolation between the k-points, spin-polarised): 92 s on 16 vCPUs (Intel Xeon)."]}}